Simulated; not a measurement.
{"formula": "Fr2TeS2", "space_group": "Cmc2_1", "property": "refractive index and optical absorption", "method": {"name": "r²SCAN+rVV10 by independent particles, moved to HSE06's gap, without excitons, local fields, phonons or spin–orbit coupling", "program": "dft", "known_error": "In our tests on 54 crystals with direct gaps over 1.2 eV, it missed the refractive index measured below the gap by 3% on average, while Abbe numbers were about a quarter too high, and absorption near the edge was often only half the measured."}, "notes": ["Local fields, which are strong in a molecule or a molecular ion, would lower the index most along its bonds, and can halve the birefringence. If p, d or f levels of Te form a band edge, spin–orbit coupling mixes them, which can brighten a weak or forbidden transition, though not one that parity forbids, and can shrink the spread between polarisations.", "The onsets share the error of HSE06's gap. In our tests on 150 semiconductors to which it gave 1 to 4 eV, HSE06 missed the measured gap by 0.3 eV on average, and was up to about 1 eV too narrow in ionic ones.", "Coordinates of k are in the reciprocal axes of the conventional cell.", "The remaining notes are on the crystal's structure and ground state.", "Nearly all the compounds of Fr from which the hull is built are copies of like elements' compounds, so a missing competing phase is likelier than usual.", "The gap in r²SCAN+rVV10 is typically 20 to 30% too narrow, by our tests."], "values": {"refractive_index_at_long_wavelengths": 2.22, "electronic_permittivity": 4.93, "refractive_index_at_589_nm": 2.49, "refractive_index_at_589_nm_by_polarisation": {"along a": 2.7, "along b": 2.12, "along c": 2.61}, "birefringence_at_long_wavelengths": 0.371, "birefringence_at_589_nm": 0.583, "abbe_number": null, "onset_of_direct_absorption_at_1_per_μm_eV": 2.18, "onset_above_band_gap_eV": 0.05, "onset_of_direct_absorption_at_10_per_μm_eV": 2.66, "direct_absorption_at_589_nm_per_μm": 0, "efficiency_of_an_ideal_solar_cell_0.5_μm_thick_by_direct_absorption_percent": 18.3}, "structure": {"cell": {"a": 7.781, "b": 11.631, "c": 8.235}, "sites": [["Fr", "4a", 0, 0.0667, 0], ["Fr", "4a", 0, 0.3994, 0.1955], ["Te", "4a", 0, 0.2799, 0.6545], ["S", "8b", 0.2369, 0.3318, 0.8293]], "relaxed_in": "r²SCAN+rVV10", "starting_structure": "a guess, made by putting other elements into another crystal's structure, with its cell estimated from like compounds, by learned potentials and a fit to DFT's volumes"}, "ground_state": {"method": "r²SCAN+rVV10", "program": "dft", "energy_above_hull_meV_per_atom": 0, "magnetic_order": "none"}, "notes_on_the_results": {"notes": ["Every transition is moved up by 0.60 eV, which makes the least direct gap 2.14 eV, as in HSE06. That is also its band gap, to within 0.02 eV.", "The transition across r²SCAN+rVV10's least direct gap, at the zone-boundary point k = (0, 1, 0), is weak: its Kane energy 2|p|²/m is 0.23 eV, as a mean over polarisations (0.00 along a, 0.00 along b and 0.68 along c). The first transition at that point whose mean Kane energy is 1 eV or more lies 1.84 eV higher.", "Some polarisation reaches 1 per μm at 2.14 eV, and at 2.49 eV all of them do, a spread of 0.35 eV. By axis, it is first reached at 2.27 eV along a, 2.49 eV along b and 2.14 eV along c.", "Up to 9 eV, the mean ε₂, smoothed by 0.1 eV, has peaks of 2.4 at 2.9 eV, 4.9 at 4.1 eV, 6.0 at 5.9 eV and 5.3 at 7.2 eV.", "The mean index rises by 0.2472 from 656 to 486 nm, for an Abbe number of 6.0, which doesn't count, since the crystal absorbs at or near those wavelengths.", "Sunlight (AM1.5G) offers 12.0 mA/cm² above the band gap of 2.12 eV, of which a film 500 nm thick on a mirror, with no reflection at its front, absorbs 10.9. With only the radiative loss of a perfect absorber with that gap, a film's efficiency would be 18.3%.", "Spin–orbit coupling, which is left out, narrows the band gap by 0.05 eV, but hardly changes the least direct one. The absorption at 589 nm could then be much stronger."]}, "run_times": {"this_property": ["HSE06 single point with band energies (10 atoms, 36 k-points, bands at 4 k-points): 35 s on 32 vCPUs (Intel Xeon).", "r²SCAN+rVV10 single point with independent-particle optics, 2 runs (10 atoms, 48 k-points): 63 s (1 k-point for the optics, 22 empty bands) and 7.5 min (64 empty bands, k·p interpolation between the k-points) on 4 vCPUs (Intel Xeon).", "Together these used 53 vCPU-minutes."]}}